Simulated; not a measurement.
{"formula": "LuNi2B2C", "space_group": "I4/mmm", "property": "sound speeds, the Debye temperature, and rough estimates of the thermal conductivity", "method": {"name": "Christoffel's equation for sound, starting from the crystal as relaxed in r²SCAN+D4", "program": "dft", "run_in": "r²SCAN+D4", "by_quantity": ["Debye temperature, longitudinal speed of sound, transverse speed of sound: r²SCAN+D4, from the elastic constants"], "in_general": "The elastic constants, from strained cells in the ground state's own method, give the speeds and the Debye temperature. Cahill's model gives the conductivity of a glass, and Slack's formula a rough one for the crystal, with no scattering calculated and the anharmonicity guessed from Poisson's ratio. In our test on 51 measured crystals, with r²SCAN's elastic constants, Slack's was typically off by a factor of 2.6, either way. The ground state's own program gives the stresses. Our own scripts fit the elastic constants to them, and apply the published formulas."}, "structure": {"cell": {"a": 3.428, "c": 10.523}, "sites": [["Lu", "2a", 0, 0, 0], ["Ni", "4d", 0, 0.5, 0.25], ["B", "4e", 0, 0, 0.3588], ["C", "2b", 0, 0, 0.5]], "relaxed_in": "r²SCAN+D4", "starting_structure": "a calculated one from the Materials Project"}, "values": {"longitudinal_sound_speed_of_a_polycrystal_in_km/s": 6.07, "shear_sound_speed_of_a_polycrystal_in_km/s": 3.13, "Debye_mean_of_the_sound_speeds_in_km/s": 3.45, "highest_sound_speed_in_any_direction_in_km/s": 6.81, "lowest_sound_speed_in_any_direction_in_km/s": 2.68, "acoustic_impedance_of_a_polycrystal_in_MRayl": 53.1, "Debye_temperature_from_the_elastic_constants_in_K": 472, "least_lattice_thermal_conductivity_at_300_K_by_Cahill's_model_in_W/(m_K)": 1.21, "lattice_thermal_conductivity_at_300_K_by_Slack's_formula_in_W/(m_K)": null}, "notes_on_the_results": {"notes": ["Sound, from the elastic constants by the DFT code's r²SCAN+D4: in a polycrystal 6.07 km/s lengthwise and 3.13 in shear, from a bulk modulus of 208 GPa, a shear modulus of 85.6 GPa and a density of 8.75 g/cm³. Its acoustic impedance is 53.1 MRayl.", "The three waves' speeds in km/s are 5.96, 4.29 and 2.68 along a; 6.25, 2.68 and 2.68 along c. Over all directions they range from 2.68 to 6.81.", "Debye temperature: 472 K, from a mean speed of 3.45 km/s, which is over the single crystal's directions and weights the slowest waves most.", "Cahill's model gives 1.21 W/(m K) at 300 K for the conductivity that its lattice would have as a glass, which is roughly the least that it could have.", "In r²SCAN+D4 it is a metal, whose electrons carry and scatter heat, so Slack's estimate is left out.", "A scan of these strained cells with the program dftd4 found no sharp step in D4."]}, "run_times": {"this_calculation": ["r²SCAN+D4 relaxation in a fixed cell for the elastic constants, 5 runs (6 atoms, 20×20×20 k-mesh): from 21 s (1 step) to 2.4 min (4 steps) on 16 vCPUs, summing to 7.2 min.", "dftd4, D4 dispersion coefficients under strain (6 atoms): 1 s on 4 vCPUs (Intel Xeon).", "Together these used 1.9 vCPU-hours."]}}